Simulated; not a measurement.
{"formula": "Rb3DyY2Se6", "space_group": "C2/m", "property": "band gap", "method": {"name": "HSE06, without phonons or spin–orbit coupling", "program": "our DFT code", "known_error": "In our tests on six semiconductors with 4f electrons in the core, HSE06's gap was narrower than the measured one, mostly an edge of absorption, by 0.35 eV on average and by up to 0.6."}, "notes": ["HSE06's band edges were sought on its k-mesh, at points where the ground state's bands lie at or near their edges, and where its own levels pointed to a narrower gap. So a place that symmetry doesn't fix is usually taken from those bands, and is only rough.", "Real 4f levels can lie within the gap, and absorb light below it.", "Coordinates of k are in the reciprocal axes of the conventional cell.", "The remaining notes are on the crystal's structure and ground state.", "Dy is calculated as trivalent, with its 4f electrons held in the core, so their moment and levels are left out. Its PAW file is pslibrary's, regenerated with an added f projector that was set by agreement with VASP."], "structure": {"cell": {"a": 7.268, "b": 12.587, "c": 8.258, "beta": 107.06}, "sites": [["Rb", "2a", 0, 0, 0], ["Rb", "4g", 0, 0.3332, 0], ["Dy", "2d", 0, 0.5, 0.5], ["Y", "4h", 0, 0.1667, 0.5], ["Se", "4i", 0.2332, 0, 0.6976], ["Se", "8j", 0.2322, 0.3337, 0.6976]], "relaxed_in": "r²SCAN+rVV10", "starting_structure": "a calculated one from the Alexandria database"}, "values": {"band_gap_eV": 2.75, "gap_type": "indirect", "valence_top_at": "Γ", "conduction_bottom_at": "zone-boundary point k = (0, 1, 0)", "least_direct_gap_eV": 3.26, "least_direct_gap_at": "near k = (0, 0.89, 0)"}, "ground_state": {"method": "r²SCAN+rVV10", "program": "our DFT code", "energy_above_hull_meV_per_atom": 0, "band_gap_eV": 2.26, "magnetic_order_without_4f_moments": "none"}, "run_times": {"this_property": ["Our DFT code, HSE06 single point with band energies (12 atoms, 30 k-points, bands at 6 k-points): 4.1 min on 16 vCPUs (Intel Xeon)."]}}